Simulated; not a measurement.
{"formula": "Sr2IrNbO6", "space_group": "C2/m", "property": "spin–orbit splittings at the band edges", "method": {"name": "r²SCAN with spin–orbit coupling", "program": "dft", "known_error": "In our tests on 11 semiconductors with no atom heavier than tellurium, r²SCAN's split-off energies were typically 5% under the measured ones (in Carrier and Wei, arXiv:cond-mat/0403409), while its gaps are usually too narrow, and its spin splittings have had only one test against measurement (Sakano et al., arXiv:1205.3005)."}, "notes": ["The bands, and so the gap, were made self-consistent with spin–orbit coupling, with no atom moved.", "The crystal has an inversion, which with time reversal keeps every level twofold, so no band's spins are split.", "Coordinates of k are in the reciprocal axes of the conventional cell.", "The remaining notes are on the crystal's structure and ground state.", "In our tests on compounds of Rh, Ir, Pd, Pt or Au with oxygen or a halogen, the gap in r²SCAN was typically 30 to 50% narrower than HSE06's, which may itself be too wide.", "With spin–orbit coupling a gap in r²SCAN is usually too narrow, so it needn't be nearer the real one than the gap without."], "structure": {"cell": {"a": 9.752, "b": 5.603, "c": 5.676, "beta": 125.58}, "sites": [["Sr", "4i", 0.2512, 0, 0.7482], ["Ir", "2a", 0, 0, 0], ["Nb", "2d", 0, 0.5, 0.5], ["O", "4i", 0.2538, 0, 0.1992], ["O", "8j", 0.0286, 0.2524, 0.2833]], "relaxed_in": "r²SCAN", "starting_structure": "a calculated one, made by putting other elements into a structure from the Materials Project or the Crystallography Open Database and relaxing it with the learned potential PET-OMat"}, "values": {"r²SCAN_gap_without_the_coupling_eV": 1.59, "r²SCAN_gap_with_the_coupling_eV": 1.45, "valence_top_at": "zone-boundary point k = (0.5, 0.5, −0.5)", "conduction_bottom_at": "Γ", "valence_spin_splitting_meV": 0, "valence_spin_splitting_coefficient_α_eV_Å": 0, "conduction_spin_splitting_meV": 0, "conduction_spin_splitting_coefficient_α_eV_Å": 0}, "ground_state": {"method": "r²SCAN", "program": "dft", "energy_above_hull_meV_per_atom": 4, "magnetic_order": "none"}, "notes_on_the_results": {"notes": ["Without the coupling, neither edge is a threefold level that lies clear of the other bands, so no split-off energy is given."]}, "run_times": {"this_property": ["r²SCAN+SOC single point with band energies (10 atoms, 4×4×4 k-mesh, with a search for the band edges over many further k-points): 10 s on 16 vCPUs (AMD EPYC)."]}}